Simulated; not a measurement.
{"formula": "TlNpWO6", "space_group": "C2/m", "property": "effective masses", "method": {"name": "r²SCAN without spin–orbit coupling or phonons, as the bare bands' conductivity masses, averaged over each edge's carriers at 300 K", "program": "The DFT code and BoltzTraP2 26.3.1", "known_error": "We have no test on magnets or on f bands, whose masses depend strongly on the functional."}, "notes": ["A carrier's mass is the harmonic mean over directions.", "The distance to the next band is the least at one k-point, among the states within 0.1 eV of the edge.", "A density-of-states mass is that of one band with both spins which would hold as many carriers.", "The moments are held in their order, which a real crystal may have lost at 300 K. Another order, even of nearly the same energy, can halve or double a heavy mass.", "Values are capped at 50 mₑ. A heavier mass is only rough, and the interpolation's noise can make it far too light.", "In reality an actinide's 5f bands are much changed by spin–orbit coupling and by correlation, which are left out, so the figures for any edge that is made of them are only a rough guide.", "Coordinates of k are in the reciprocal axes of the conventional cell.", "The remaining notes are on the crystal's structure and ground state.", "A partly filled 5f shell has several states in r²SCAN, and a calculation can end in one that is up to 0.1 eV per atom above the lowest, with another gap and another ranking of the magnetic orders. An order of the 5f electrons can distort a crystal far more here than it really does: in our tests it strained a cubic one by 3.5%.", "The ground state's moments on neptunium are the spins alone, without the orbital moments that spin–orbit coupling brings. The real moments on neptunium, and their order, may be quite different, or they may vanish.", "r²SCAN puts the filled 5f levels of neptunium too high and the empty ones too low, so the real gap may be much wider than r²SCAN's, as it was by 1.5 to 2 eV in our tests of three dioxides.", "The ground state's two gaps alone don't show whether spin–orbit coupling has inverted the bands.", "With spin–orbit coupling a gap in r²SCAN is usually too narrow, unless the bands are inverted, so it needn't be nearer the real one than the gap without.", "r²SCAN can choose the wrong magnetic order, or give one to a crystal that really has none."], "caution": "Some of these results are doubtful; see the notes after them.", "structure": {"cell": {"a": 13.286, "b": 7.405, "c": 7.831, "beta": 125.18}, "sites": [["Tl", "4i", 0.3446, 0, 0.4861], ["Np", "2a", 0, 0, 0], ["Np", "2c", 0, 0, 0.5], ["W", "4e", 0.25, 0.25, 0], ["O", "4i", 0.0732, 0, 0.3422], ["O", "4i", 0.2922, 0, 0.0246], ["O", "8j", 0.1271, 0.2207, 0.7116], ["O", "8j", 0.1346, 0.1871, 0.0658]], "relaxed_in": "r²SCAN", "starting_structure": "a calculated one from the Alexandria database"}, "values": {"electron_mass_mₑ": 0.76, "electron_masses_by_direction_mₑ": {"along a": 0.46, "along b": 0.58, "normal to the ab plane": 37}, "electron_density_of_states_mass_mₑ": 0.95, "effective_density_of_conduction_states_at_300_K_per_cm3": 2.3e+19, "conduction_bottom_at": "zone-boundary point k = (1, 0, −0.5)", "distance_to_the_next_conduction_band_of_its_spin_eV": 0.3, "distance_to_the_conduction_bottom_of_the_other_spin_eV": 0.42, "hole_mass_mₑ": 2.5, "hole_masses_by_direction_mₑ": {"at 18° from the normal to the ab plane": 0.94, "along b": 6.5, "at 18° from a": "over 50"}, "hole_density_of_states_mass_mₑ": 3.3, "effective_density_of_valence_states_at_300_K_per_cm3": 1.5e+20, "valence_top_at": "Γ", "distance_to_the_next_valence_band_of_its_spin_eV": 0.36, "distance_to_the_valence_top_of_the_other_spin_eV": 1.52}, "ground_state": {"method": "r²SCAN", "program": "dft", "energy_above_hull_meV_per_atom": 73, "magnetic_order": "ferromagnetic"}, "notes_on_the_results": {"notes": ["Spin–orbit coupling, which is left out, takes much of r²SCAN's gap, so the real masses may be far from these, and even several times lighter.", "The valence band comes within 0.02 eV of its top at the zone-boundary point k = (1, 0, −0.5) too.", "Holes, whose edge lies at Γ: 0.94 mₑ at 18° from the normal to the ab plane, 6.55 along b and 190 at 18° from a, with a harmonic mean of 2.46. Their band comes within 0.02 eV of that edge at the zone-boundary point k = (1, 0, −0.5), where the gap counts as direct. Their density-of-states mass, that of one band with both spins which would hold as many carriers as all their valleys do, is 3.34 mₑ. At the edge's own wavevector, the next band of its spin lies 0.46 eV lower. Among the states within 0.1 eV of the edge, that vertical distance falls to about 0.36 eV. The other spin's edge lies about 1.52 eV lower.", "The gap of these bands, 0.26 eV, is well under HSE06's, 1.99, so their edges may be other states than the real ones, or have other shapes.", "The remaining notes are on the crystal's structure and ground state.", "The crystal's relaxation moved far from the starting structure.", "The crystal's relaxation began in space group Imma with 18 atoms in the primitive cell, and didn't keep that symmetry."]}, "run_times": {"this_property": ["r²SCAN single point with band energies, 5 runs (18 atoms, 5×5×5 k-mesh, spin-polarised): from 70 s (bands at 263 k-points) to 2.9 min (bands at 320 k-points) on 16 vCPUs (Intel Xeon), summing to 11 min.", "BoltzTraP2, band interpolation and Boltzmann transport (18 atoms, 6 bands, 564 irreducible k-points): 7 s on 4 vCPUs (AMD EPYC).", "Together these used 2.8 vCPU-hours."]}}